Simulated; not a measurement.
{"material": "amorphous Si₈₆Ca₁₄ oxynitride with 59% N", "nominal_atomic_percent": {"Ca": 5.75, "N": 34.78, "O": 24.17, "Si": 35.3}, "how_its_cells_were_made": "The learned potential PET-MAD-S 1.6 cooled 6 melts of about 99 atoms (starting temperature 3700 to 4000 K) at 81 to 89 K/ps, with its pressure corrected to DFT's, to 45% of their starting temperature, and then to 300 K in a few ps. VASP, in r²SCAN+rVV10 without spin, then relaxed each glass's atoms and volume at 0 K. Springs kept the hot anions from pairing. So fast a quench leaves more disorder than a real glass has, and the composition may really crystallise or unmix.", "cell": "Number 5 of 6. One cell's values scatter about the glass's.", "atoms_in_the_cell": {"Ca": 6, "N": 34, "O": 25, "Si": 35}, "structure": {"method": "A learned potential's quench, last relaxed in r²SCAN+rVV10 by our DFT code.", "cubic_cell_side_angstrom": 10.576, "positions_angstrom": {"Ca": [[7.49, 0.75, 0.03], [1.77, 1.74, 6.56], [9.04, 5.08, 0.53], [4.74, 8.93, 2.1], [9.44, 6.46, 7.85], [3.67, 5.31, 7.45]], "N": [[10.13, 8.94, 3.17], [2.62, 8.75, 5.43], [4.19, 10.44, 3.96], [9.65, 3.54, 2.16], [6.83, 10.54, 4.78], [5.51, 4.57, 5.42], [3.49, 5.41, 3.59], [8.05, 7.14, 2.34], [5.64, 2.93, 8.61], [5.81, 7.05, 3.57], [5.0, 2.87, 0.87], [8.36, 8.32, 4.76], [9.51, 10.47, 5.91], [3.05, 1.18, 10.43], [3.04, 3.48, 5.72], [5.04, 1.62, 6.13], [9.17, 0.93, 3.4], [7.74, 4.4, 7.42], [0.36, 5.46, 9.64], [8.82, 3.4, 4.75], [1.03, 10.43, 10.48], [10.07, 2.37, 7.39], [3.13, 4.14, 9.51], [4.94, 9.48, 6.61], [0.96, 4.14, 3.96], [0.7, 2.66, 9.96], [6.18, 4.83, 2.53], [1.33, 0.43, 4.49], [8.4, 3.04, 9.78], [9.41, 0.47, 8.98], [10.51, 8.2, 9.18], [7.17, 2.08, 2.59], [7.7, 1.79, 6.99], [2.5, 10.42, 7.86]], "O": [[2.33, 9.15, 2.6], [5.9, 6.19, 7.63], [7.41, 9.78, 2.32], [4.82, 2.76, 3.63], [3.62, 9.18, 10.04], [1.21, 7.2, 3.75], [5.92, 7.16, 0.71], [0.15, 7.69, 5.88], [9.59, 6.09, 4.07], [0.38, 7.41, 1.22], [1.36, 1.99, 1.95], [7.57, 9.27, 7.17], [6.09, 8.37, 9.06], [1.53, 4.45, 1.23], [7.84, 6.43, 9.54], [5.44, 0.17, 0.95], [4.53, 6.52, 9.51], [2.09, 5.91, 5.84], [6.08, 0.35, 8.53], [6.12, 4.78, 9.96], [7.51, 6.16, 5.47], [2.29, 7.1, 10.35], [3.13, 7.76, 7.83], [10.05, 4.74, 6.32], [9.08, 9.45, 0.57]], "Si": [[3.26, 9.19, 6.97], [2.46, 4.67, 4.65], [1.69, 7.38, 5.34], [2.53, 10.34, 9.53], [6.21, 6.71, 9.46], [10.05, 4.62, 4.69], [1.53, 4.28, 10.15], [9.91, 7.64, 4.46], [7.15, 3.79, 8.94], [7.43, 7.09, 4.14], [6.08, 1.69, 7.51], [5.82, 3.16, 2.39], [8.68, 8.74, 2.01], [3.46, 7.67, 9.44], [10.31, 0.1, 4.34], [1.41, 1.48, 0.41], [5.18, 0.08, 5.28], [5.08, 5.45, 3.89], [0.75, 3.53, 2.34], [8.76, 2.62, 3.21], [4.6, 3.05, 5.25], [8.83, 3.33, 6.52], [4.7, 3.74, 9.9], [10.17, 9.69, 9.84], [9.13, 0.89, 7.28], [1.01, 8.21, 2.47], [8.01, 9.67, 5.66], [6.1, 9.41, 7.87], [6.62, 5.29, 6.5], [2.6, 9.98, 4.14], [0.69, 7.06, 10.14], [6.49, 6.45, 2.0], [9.82, 2.31, 9.15], [4.45, 1.33, 0.66], [7.49, 0.52, 3.31]]}}, "density": {"method": "The volume that VASP's r²SCAN+rVV10 gave after the learned potential's quench.", "known_error": "It was 4% from the measured density (root mean square) in 45 oxide glasses and dense films.", "g_per_cm3": 2.95}, "thermal_conductivity": {"method": "Calculated by the harmonic theory of Allen and Feldman, in r²SCAN+rVV10 without spin, by our plane-wave PAW DFT code. That relaxed the cell's atoms again at its volume, to 0.003 eV/Å, and found its force constants by perturbation theory, at 500 eV and Γ. They were interpolated to 4×4×4 wavevectors, with the long-ranged forces of the Born charges. A mode's diffusivity sums its couplings to the others by the heat flux, and we gave that sum's delta function a Gaussian's standard deviation of 1.6 meV, which is four spacings of the lower half of the modes. The modes have Bose–Einstein statistics, and the structure is frozen at every temperature. Anharmonicity, the long free paths of sound waves, any electrons' heat and a film's interfaces are left out.", "known_error": "It usually reads low, and it failed its check on films. For about 55 bulk oxide glasses at room temperature, it gave a median 0.8 of the measured value, and 0.65 to 1.1 for eight in ten. About a quarter of those were measured as diffusivities, which we multiplied by our own heat capacities. For 19 oxide and nitride films the median was 0.8 too, but that range was 0.5 to 1.6, and it predicted the changes between one laboratory's films no better than assuming none. In–Zn and In–Ga–Zn oxides read 0.45 to 0.75, and no oxide of Hf or Zr could be checked. Other temperatures are nearly unchecked, and the cold values can be much lower still, as Si₃N₄'s was at 100 K.", "at_300_k_w_per_m_k": 1.12, "along_x_y_and_z_at_300_k_w_per_m_k": [1.22, 1.13, 1.02], "by_temperature_w_per_m_k": {"100 K": 0.459, "150 K": 0.706, "200 K": 0.889, "250 K": 1.02, "300 K": 1.12, "400 K": 1.26, "500 K": 1.34, "600 K": 1.4}}, "dielectric_response": {"method": "Perturbation theory in r²SCAN+rVV10 by our DFT code, on a shifted 2×2×2 mesh, with the ions' part from the harmonic modes at Γ. One soft mode can dominate that part in a cell.", "known_error": "These weren't themselves checked against measurements. In 356 oxide cells both constants were a median 2% above those of a method in VASP, whose static constant erred by about 25% against measured oxides. That one was 1.6 to 1.8 times too high for five of nine films with much La or Zr, and only 0.4 to 0.6 of the four highest measured constants, those of Nb₂O₅, SrTa₂O₆, LaLuO₃ and a bismuth borate.", "electronic_dielectric_constant": 3.46, "static_dielectric_constant": 9.89, "mean_born_charges_e": {"Ca": 2.47, "N": -2.3, "O": -1.94, "Si": 3.2}}, "run_times": ["r²SCAN+rVV10 relaxation, perturbation theory with a field and Allen–Feldman sums in our DFT code (100 atoms): 426 s on 16 vCPUs (AMD EPYC)."]}